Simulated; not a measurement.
{"formula": "MnRh2IrO8", "space_group": "Cmmm", "property": "optical response and colour of a metal", "method": {"name": "r²SCAN+U (U = 1.7 eV on Mn)", "program": "dft", "known_error": "In our tests on 21 metals, its reflectance near 633 nm missed the measured one by 4 percentage points in the median, but by 19 to 28 in copper, TiN and AuAl₂, and in an earlier test by 38 in VN."}, "notes": ["The spectrum is that of independent particles, without local fields or spin–orbit coupling. The free electrons' damping isn't calculated, but taken as 0.1 eV. The transitions between bands are smeared by 0.1 eV, and their lifetimes, which would smooth peaks and dips, are left out.", "A reflectance is a flat surface's at normal incidence, and the colour is that of its mirror reflection in daylight. They and ε are means over polarisations. The film is free-standing and has that mean ε, and the sunlight is AM1.5G. The sphere is far smaller than the wavelength, and a value for a range is a mean over photon energy. The dip is the lowest clear local minimum from 390 to 750 nm, and its place is only rough.", "These are the figures of the magnetic order that is given, and can change much with that order. The plasma energy and colour can be far off if the moments are false.", "The lowest plasmon is taken as the first energy at which ε₁ rises through zero with an ε₂ under 2, or under 5 if that zero is sharp. The strongest peak of energy loss can lie far higher. Over 8 eV ε₁ often grazes zero, so the plasmon can be many eV wide, and another zero could have counted. Its energy hasn't been tested against measurement.", "The remaining notes are on the crystal's structure and ground state.", "r²SCAN+U can choose the wrong magnetic order, or give one to a crystal that really has none."], "caution": "The crystal's structure or ground state is in some doubt; see the notes after the results.", "values": {"unscreened_plasma_energy_of_free_electrons_eV": 1.96, "least_unscreened_plasma_energy_over_polarisations_eV": 1.83, "polarisation_of_plasmon_and_onset": "along b", "lowest_plasmon_eV": 9.58, "interband_onset_eV": null, "reflectance_percent": {"450 nm": 30, "550 nm": 27, "633 nm": 30, "650 nm": 30}, "permittivity_at_633_nm": {"ε1": 5.1, "ε2": 7.4}, "dip_in_reflectance": {"wavelength_nm": 530, "reflectance_percent": 27}, "interband_ε2": {"0.5 eV": 21, "0.75 eV": 25, "1 eV": 14, "1.25 eV": 8.5, "1.5 eV": 7.9, "2 eV": 7.1, "3 eV": 7.2, "5 eV": 7.0}, "colour_CIELAB": {"L*": 60, "a*": 3, "b*": -3, "C*": 5}, "sunlight_absorbed_by_an_opaque_piece_percent": 65, "daylight_through_a_10_nm_film_percent": 54, "width_of_hyperbolic_range_eV": 0.0, "absorption_of_a_small_sphere_in_water_um2_per_um3": {"400 to 700 nm": 13, "700 to 1350 nm": 10}, "mean_interband_ε2_from_800_to_2500_nm": 15}, "structure": {"cell": {"a": 6.317, "b": 6.342, "c": 6.104}, "sites": [["Mn", "2a", 0, 0, 0], ["Rh", "4l", 0, 0.5, 0.247], ["Ir", "2d", 0, 0, 0.5], ["O", "4g", 0.3004, 0, 0], ["O", "4h", 0.3023, 0, 0.5], ["O", "8n", 0, 0.1896, 0.2432]], "relaxed_in": "r²SCAN+U (U = 1.7 eV on Mn)", "starting_structure": "a calculated one from the Alexandria database"}, "ground_state": {"method": "r²SCAN+U", "program": "dft", "energy_above_hull_meV_per_atom": 20, "magnetic_order": "ferrimagnetic"}, "notes_on_the_results": {"notes": ["The free electrons' plasma energy is 1.96 eV (1.8 along a, 2.2 along b and 1.9 along c). The plasmon is given for light polarised along b, where the crystal conducts best. That polarisation's ε₁ first rises through zero at 1.10 eV, but with an ε₂ of 5.3 that is too damped to count as a plasmon. The lowest zero that is sharp, or has little loss, is the plasmon at 9.58 eV.", "Up to 8 eV, the mean ε₂ of the transitions between bands has local peaks of 7.2 at 3.0 eV and 8.8 at 5.9 eV. For light polarised along b, the ε₂ of the transitions between bands is already over 1 at 0.3 eV, the lowest energy that is looked at, so no onset is given. A clear window, in which it stays under 1 just above the plasmon, is looked for only where the plasmon lies under 5 eV.", "At 633 nm, by axis, ε is 4.4 + 9.8i along a, 4.0 + 3.5i along b and 7.0 + 8.8i along c. Depending on the polarisation, it reflects 36% along a, 19% along b and 34% along c, a contrast of 17 points.", "Between 0.5 and 5 eV, a small sphere of it in water absorbs with its most prominent peak at 1.64 eV, where its cross-section for each volume is 13 μm² per μm³ and ε is 0.48 + 6.0i for the polarisation that absorbs most. By 5 eV that cross-section has risen further, to 33. The sphere's plasmon needs ε₁ near −3.5 and a small ε₂.", "From 0.39 eV to 1.33 eV, ε₁ is negative for one polarisation and positive for another, and that is the widest of several such stretches. But to count as hyperbolic it has to be larger in size than ε₂ in both, and no such range is 0.05 eV wide. Within that stretch it comes nearest at 1.11 eV, where ε is −6.2 + 15i along a, 0.46 + 5.2i along b and 4.4 + 11i along c.", "The remaining notes are on the crystal's structure and ground state.", "The crystal comes out as a metal with its U, which suits insulators: a U favours moments, and an order of charges or orbitals that would open a gap can be missed."]}, "run_times": {"this_property": ["r²SCAN+U single point with independent-particle optics (12 atoms, 720 k-points, 62 empty bands, k·p interpolation between the k-points, spin-polarised): 62 min on 16 vCPUs (AMD EPYC)."]}}